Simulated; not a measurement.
{"formula": "Li2CeS3", "space_group": "C2/m", "property": "band gap", "method": {"name": "HSE06, without phonons or spin–orbit coupling, but for the values that name the coupling", "program": "dft", "known_error": "In our three tests on gaps that end in an empty f level, HSE06 without spin–orbit coupling lay 0 to 1.1 eV above the measured optical gap."}, "notes": ["HSE06's band edges were sought on its k-mesh, at points where the ground state's bands lie at or near their edges, and where its own levels pointed to a narrower gap. So a place that symmetry doesn't fix is usually taken from those bands, and is only rough.", "Coordinates of k are in the reciprocal axes of the conventional cell.", "The remaining notes are on the crystal's structure and ground state.", "r²SCAN leaves the 4f electron of trivalent Ce at the Fermi level, which can make an insulator a metal. A partly filled 4f shell has several states in r²SCAN, and a calculation can end in one that is up to 0.1 eV per atom above the lowest."], "caution": "The crystal's structure or ground state is in some doubt; see the notes after the results.", "structure": {"cell": {"a": 6.8, "b": 11.753, "c": 6.506, "beta": 110.47}, "sites": [["Li", "2a", 0, 0, 0], ["Li", "2d", 0, 0.5, 0.5], ["Li", "4g", 0, 0.3358, 0], ["Ce", "4h", 0, 0.1668, 0.5], ["S", "4i", 0.2437, 0, 0.7534], ["S", "8j", 0.247, 0.1696, 0.2514]], "relaxed_in": "r²SCAN", "starting_structure": "a guess, made by putting other elements into another crystal's structure, and relaxing or resizing it with learned potentials"}, "values": {"band_gap_eV": 2.33, "gap_type": "indirect", "valence_top_at": "zone-boundary point k = (0, 1, 0)", "conduction_bottom_at": "near k = (0.25, 0.25, 0.25)", "least_direct_gap_eV": 2.39, "least_direct_gap_at": "Γ", "band_gap_with_spin_orbit_eV": 2.25}, "ground_state": {"method": "r²SCAN", "program": "dft", "energy_above_hull_meV_per_atom": 18, "band_gap_eV": 1.42, "magnetic_order": "none"}, "notes_on_the_results": {"notes": ["The gap with spin–orbit coupling is HSE06's, less the 0.08 eV that the coupling takes from the gap in r²SCAN on this structure.", "The remaining notes are on the crystal's structure and ground state.", "Its Ce comes out tetravalent, with no moment, which is doubtful in a compound without N, O, F or Cl: in our tests Ce was trivalent in all 30 such compounds that had a gap and a measured structure, though most of their formulas ask for that. So the real crystal, if it exists, may have moments on Ce, and then a narrower gap or none, whatever the method's usual error."]}, "run_times": {"this_property": ["HSE06 single point with band energies (12 atoms, 4×4×4 k-mesh, bands at 1 k-point): 76 s on 16 vCPUs (Intel Xeon).", "r²SCAN+SOC single point with band energies (12 atoms, 36 k-points, with a search for the band edges over many further k-points): 18 s on 16 vCPUs (Intel Xeon).", "Together these used 25 vCPU-minutes.", "Of these, the runs added for a study of the band edges with spin–orbit coupling (methods run: r²SCAN+SOC) used 4.8 vCPU-minutes.", "A calculation may also rest on runs that weren't added for it."]}}